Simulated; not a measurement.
{"formula": "LaPu4S5", "space_group": "C2/m", "property": "magnetic ground state among collinear orders", "method": {"name": "r²SCAN", "program": "dft", "known_error": "On compounds of Ce, Yb and the actinides in our tests, it told rightly whether a magnet has a net moment or is an antiferromagnet in 29 of 41, and gave moments to 30 of 43 that have no magnetic order."}, "notes": ["The moments are spins alone, and a site's is that within a sphere whose radius is about 0.4 of its atom's shortest bond.", "A label such as Pu1 counts that element's sites, in the structure's order.", "The values with spin–orbit coupling rest on a further run, with no atom moved and the spins started along c. All the others leave it out. A small change in an actinide's spin doesn't show that the coupling matters little.", "A partly filled 5f shell has several states in r²SCAN, and a calculation can end in one that is up to 0.1 eV per atom above the lowest, with another gap and another ranking of the magnetic orders. In our tests, r²SCAN's volumes for metals with moments on plutonium ran from 6% too small to 10% too large.", "The moments on plutonium are the spins alone, without the orbital moment, which opposes the spin and is usually as large or larger. The real moments on plutonium, and their order, may be quite different, and in many such metals they vanish. With five 5f electrons plutonium's real moment is about 1 μB at most, and with six it is zero, so a larger spin here doesn't mean a larger real moment.", "DFT can miss strong correlation in the 5f bands of plutonium, so the real states at the Fermi level may be quite different.", "r²SCAN can give a metal moments that are too large, or that the real one lacks, and can choose the wrong order."], "caution": "Some of these results are doubtful; see the notes after them.", "structure": {"cell": {"a": 13.447, "b": 4.005, "c": 9.93, "beta": 119.78}, "sites": [["La", "2a", 0, 0, 0], ["Pu", "4i", 0.2006, 0, 0.7959], ["Pu", "4i", 0.4026, 0, 0.6007], ["S", "2c", 0, 0, 0.5], ["S", "4i", 0.2027, 0, 0.3066], ["S", "4i", 0.3953, 0, 0.1043]], "relaxed_in": "r²SCAN", "starting_structure": "a calculated one from the Alexandria database"}, "values": {"magnetic_order": "antiferromagnetic", "kind_of_order_is_decided_in_this_method": true, "net_moment_μB_per_formula_unit": 0.0, "site_moments_μB": {"Pu1": [4.98, -4.98], "Pu2": [5.0, -5.0], "S1": [0.06, -0.06]}, "with_spin_orbit": {"sizes_of_spin_moments_μB": {"Pu": 4.76}}, "without_it_on_the_same_k_points": {"sizes_of_spin_moments_μB": {"Pu": 4.99}}, "list_of_orders": [{"order": "the ground state's order (spins opposed in none of the Pu2–Pu2 pairs at 4.03 Å, none of the Pu1–Pu1 pairs at 4.03 Å, 1/5 of the Pu1–Pu2 pairs at 4.03 Å, all of the Pu2–Pu2 pairs at 4.07 Å, all of the Pu1–Pu1 pairs at 4.08 Å, none of the Pu2–Pu2 pairs at 5.70 Å, none of the Pu1–Pu1 pairs at 5.70 Å and all of the Pu1–Pu2 pairs at 5.71 Å)", "energy_meV_per_magnetic_atom": -16.0}, {"order": "spins opposed in none of the Pu2–Pu2 pairs at 4.03 Å, none of the Pu1–Pu1 pairs at 4.03 Å, none of the Pu1–Pu2 pairs at 4.03 Å, none of the Pu2–Pu2 pairs at 4.07 Å, all of the Pu1–Pu1 pairs at 4.08 Å, none of the Pu2–Pu2 pairs at 5.70 Å, none of the Pu1–Pu1 pairs at 5.70 Å and 1/3 of the Pu1–Pu2 pairs at 5.71 Å", "energy_meV_per_magnetic_atom": -14.4}, {"order": "spins opposed in none of the Pu2–Pu2 pairs at 4.03 Å, none of the Pu1–Pu1 pairs at 4.03 Å, 1/5 of the Pu1–Pu2 pairs at 4.03 Å, all of the Pu2–Pu2 pairs at 4.07 Å, none of the Pu1–Pu1 pairs at 4.08 Å, none of the Pu2–Pu2 pairs at 5.70 Å, none of the Pu1–Pu1 pairs at 5.70 Å and 2/3 of the Pu1–Pu2 pairs at 5.71 Å", "energy_meV_per_magnetic_atom": -13.3}, {"order": "parallel spins", "energy_meV_per_magnetic_atom": 0}, {"order": "spins opposed in 1/3 of the Pu2–Pu2 pairs at 4.03 Å, none of the Pu1–Pu1 pairs at 4.03 Å, 3/5 of the Pu1–Pu2 pairs at 4.03 Å, none of the Pu2–Pu2 pairs at 4.07 Å, all of the Pu1–Pu1 pairs at 4.08 Å, all of the Pu2–Pu2 pairs at 5.70 Å, all of the Pu1–Pu1 pairs at 5.70 Å and all of the Pu1–Pu2 pairs at 5.71 Å", "energy_meV_per_magnetic_atom": 7.7}]}, "ground_state": {"method": "r²SCAN", "program": "dft", "energy_above_hull_meV_per_atom": 8}, "notes_on_the_results": {"notes": ["By their coarse meshes of k-points, the list's energies can be several meV off.", "Spins are parallel out to 4.01 Å, and opposed in all of the Pu1–Pu2 pairs at 4.05 Å and in all of the Pu2–Pu2 pairs at 4.09 Å. The pairs that S bridges at over 140° are Pu–S–Pu at 5.67 Å (180°), all parallel; and Pu–S–Pu at 5.69 Å (178°) and 5.71 Å (176°), all opposed.", "This is the lowest state found from 26 collinear starts. The list's distances and energies, per Pu, are from rougher runs with fewer k-points, on the structure relaxed from parallel spins. With the two compared states relaxed and with the full k-points, this state lies 19.8 meV per Pu below parallel spins. The list leaves out further states, from −9.3 up.", "Spin–orbit coupling takes the ground state's density of states at the Fermi level from 0.54 to 0.84 per eV per atom. So large a change may come from a sharp peak, and is then unreliable."]}}